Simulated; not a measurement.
{"formula": "BaAu2", "space_group": "P6/mmm", "property": "Seebeck coefficient against doping and temperature", "of": {"carriers": "electrons"}, "method": {"name": "Boltzmann equation at a constant relaxation time, on HSE06's bands with spin–orbit coupling, as our own script fitted them to its levels and r²SCAN's", "program": "The DFT code and BoltzTraP2 26.3.1", "known_error": "In our tests on five undoped semimetals at 300 K, it had the wrong sign in two, and missed the measured coefficients by 8 to 79 μV/K, while it gave another, Fe₂VAl, a false gap of about 1 eV. In later tests with the DFT code on ScAs and WSi₂, whose bands overlap by over 1 eV, it had the right signs, and missed their small coefficients by up to 7 μV/K. Our only test on a doped crystal whose bands overlap by over 0.1 eV in r²SCAN was Cu₃SbSe₄, which is really a semiconductor, and there it missed measured coefficients by up to 370 μV/K."}, "notes": ["Each mass is that of one parabolic band with as many electrons and the same conductivity or Seebeck coefficient. Those are of the electrons alone, and count the undoped crystal's own among them.", "The values without an axis are for grains of all orientations side by side.", "While one sign of carrier conducts, the coefficient depends on how the relaxation time changes with energy, and not on its length. The second set of values has scattering in proportion to the density of states, which in doped crystals missed measurements by more, nearly always falling short, and sometimes had the wrong sign. Among undoped semimetals it had the measured sign in CoSi, NbP, NbAs, TaAs and ScAs, but on r²SCAN's bands not in Fe₂VAl.", "Doping only moves the Fermi level in the static crystal's bands, which is crude at 10²¹ per cm³. Phonon drag and polarons are left out, and whether the crystal can be so doped or so heated isn't calculated."], "caution": "Some of these results are doubtful; see the notes after them.", "values": {"net_doping_per_cm3": [1e+18, 1e+19, 1e+20, 1e+21], "seebeck_coefficient_microvolt_per_K": {"300 K": [-6, -6, -6, -7], "600 K": [-12, -12, -12, -11], "900 K": [-16, -16, -16, -16]}, "seebeck_coefficient_with_scattering_by_density_of_states_microvolt_per_K": {"300 K": [8, 9, 9, 10], "600 K": [14, 14, 14, 20], "900 K": [17, 17, 18, 25]}, "seebeck_coefficient_by_axis_microvolt_per_K": {"a": {"300 K": [-6, -6, -6, -6], "600 K": [-11, -11, -11, -11], "900 K": [-16, -16, -16, -15]}, "c": {"300 K": [-7, -7, -7, -7], "600 K": [-12, -12, -12, -13], "900 K": [-17, -17, -18, -18]}}, "conductivity_over_relaxation_time_1e18_per_ohm_m_s": {"300 K": [380, 380, 390, 420], "600 K": [380, 380, 390, 410], "900 K": [380, 380, 380, 410]}, "conductivity_over_relaxation_time_by_axis_1e18_per_ohm_m_s": {"a": {"300 K": [460, 460, 470, 500], "600 K": [460, 460, 470, 500], "900 K": [460, 460, 460, 490]}, "c": {"300 K": [230, 230, 230, 250], "600 K": [230, 230, 230, 250], "900 K": [230, 230, 230, 250]}}, "undoped_seebeck_coefficient_microvolt_per_K": {"300 K": -6, "600 K": -12, "900 K": -16}, "undoped_seebeck_coefficient_with_scattering_by_density_of_states_microvolt_per_K": {"300 K": 8, "600 K": 14, "900 K": 17}, "undoped_seebeck_coefficient_by_axis_microvolt_per_K": {"a": {"300 K": -6, "600 K": -11, "900 K": -16}, "c": {"300 K": -7, "600 K": -12, "900 K": -17}}, "undoped_conductivity_over_relaxation_time_1e18_per_ohm_m_s": {"300 K": 380, "600 K": 380, "900 K": 380}, "undoped_conductivity_over_relaxation_time_by_axis_1e18_per_ohm_m_s": {"a": {"300 K": 460, "600 K": 460, "900 K": 460}, "c": {"300 K": 230, "600 K": 230, "900 K": 230}}, "undoped_carriers_of_each_sign_per_cm3": {"300 K": 2e+21, "600 K": 2e+21, "900 K": 2e+21}, "fermi_level_above_the_conduction_band_bottom_eV": {"300 K": [1.13, 1.13, 1.14, 1.23], "600 K": [1.12, 1.13, 1.14, 1.22], "900 K": [1.11, 1.12, 1.12, 1.21]}, "conductivity_mass_in_electron_masses": {"300 K": [0.24, 0.24, 0.24, 0.27], "600 K": [0.24, 0.24, 0.25, 0.28], "900 K": [0.25, 0.26, 0.26, 0.29]}, "seebeck_mass_in_electron_masses": {"300 K": [0.71, 0.72, 0.74, 0.83], "600 K": [0.74, 0.74, 0.74, 0.78], "900 K": [0.77, 0.77, 0.77, 0.78]}, "highest_power_factor_over_relaxation_time_1e10_W_per_m_K2_s": {"300 K": 1.8, "600 K": 5.4, "900 K": 10}, "doping_at_that_power_factor_per_cm3": {"300 K": 1e+21, "600 K": 9e+20, "900 K": 5e+20}, "seebeck_coefficient_at_that_power_factor_microvolt_per_K": {"300 K": -7, "600 K": -11, "900 K": -16}, "overlap_of_these_bands_eV": 2.55}, "structure": {"cell": {"a": 4.841, "c": 4.196}, "sites": [["Ba", "1a", 0, 0, 0], ["Au", "2d", "1/3", "2/3", 0.5]], "relaxed_in": "r²SCAN", "starting_structure": "a measured one from the Crystallography Open Database"}, "ground_state": {"method": "r²SCAN", "program": "dft", "energy_above_hull_meV_per_atom": 0, "magnetic_order": "none"}, "notes_on_the_results": {"notes": ["The bands are r²SCAN's, corrected by a fit to HSE06's own levels at 51 k-points. Near the edges the fit misses a point that is left out of it by about 4 meV, on average.", "The bands have an overlap of 2.55 eV, against an overlap of 2.24 eV in r²SCAN with spin–orbit coupling. A narrow gap or an overlap can change much with the method, and these results with it.", "Within 0.3 eV of their bottom, the conduction bands have minima at K (2 valleys). Valleys with a barrier of under 15 meV between them count as one.", "BoltzTraP2 interpolated the bands from 805 k-points that symmetry leaves distinct, and misses further points in and around the overlap by about 4 meV.", "If the real crystal has a gap, even HSE06 may leave it too narrow or closed, since the structure was relaxed without one, which can move the bonds that set it.", "The undoped crystal's own electrons and holes change the coefficient by 10 μV/K or more up to 10²¹ per cm³ at 300 K, up to 10²¹ at 600 K and up to 10²¹ at 900 K, and the second set's often at heavier doping and lower temperature too. Those values hang on the overlap, and on giving electrons and holes the same relaxation time.", "The undoped values hang on the overlap, and the coefficient above all on the assumption that electrons and holes have the same relaxation time. At 300, 600 and 900 K the two sets disagree even in its sign, so the bands alone don't settle it.", "The highest power factor is sought among the dopings of 10¹⁷ to 10²¹ per cm³ that give the coefficient the carriers' own sign, and leave the Fermi level within 0.5 eV of the overlap. At 300 K it is still rising at one of those limits. At 300, 600 and 900 K its coefficient is under 100 μV/K in size, so the carriers' own conduction of heat would leave a poor thermoelectric."]}, "run_times": {"this_property": ["r²SCAN+SOC single point with band energies, 5 runs (3 atoms, 810 k-points): from 16 s (bands at 2 k-points) to 25 s (bands at 50 k-points) on 4 vCPUs (AMD EPYC), summing to 97 s.", "r²SCAN+SOC single point with band energies, 5 runs (3 atoms, 810 k-points): from 13 s (bands at 139 k-points) to 24 s (bands at 257 k-points) on 16 vCPUs (AMD EPYC), summing to 90 s.", "Gaussian-process model of a hybrid's correction to the bands, 3 runs: 2 s each on 4 vCPUs (AMD EPYC), summing to 6 s.", "HSE06+SOC single point with band energies, 2 runs (3 atoms, 5×5×5 k-mesh, light settings): 3.4 min (bands at 16 k-points) and 4.1 min (bands at 20 k-points) on 16 vCPUs (AMD EPYC).", "BoltzTraP2, band interpolation and Boltzmann transport (3 atoms, 4 bands, 805 irreducible k-points): 62 s on 4 vCPUs (AMD EPYC).", "BoltzTraP2, band interpolation and search for valleys (3 atoms, 4 bands, 805 irreducible k-points): 58 s on 4 vCPUs (AMD EPYC).", "Together these used 2.6 vCPU-hours."]}}